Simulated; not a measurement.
{"formula": "Lu2GeO5", "space_group": "C2/c", "property": "orbital make-up of the electronic states", "method": {"name": "r²SCAN, with Löwdin's projections of the states", "program": "our DFT code", "known_error": "In our tests on 61 crystals, our DFT code and VASP agreed within 0.05 eV on a centre and 1 point on a share nine times in ten, but another choice of orbitals often changes a share by 10 to 60% of itself, and typically moves a centre by 0.1 eV, or by 0.3 for an early metal's d and 0.7 for a metal's p."}, "notes": ["Our DFT code projects the states on free atoms' orbitals, made orthogonal by Löwdin's method, and our own script averages over energy, so counts and shares are approximate.", "A shell's centre is the mean energy of the middle 80% of its filled states, over all its element's atoms, and its marks are the means around their 10% and 90% points. Its count includes its share of the bonds, so a formally empty shell has one too.", "What a shell has below the lowest energy that is counted, as in the 2s bands of N, O and F, is left out, so its count can be short.", "Energies are from the valence-band top, and states are counted down to −12 eV, or −17 for Ge 4s. A shell may have gaps between its marks, so its centre is a mean and needn't be a level. Weight in a distant band can pull a mark far out, and the centre too.", "The shares of the highest filled and the lowest empty state are means over any states that are degenerate with them. Those within 0.3 eV can differ, since a flatter band nearby can outweigh that state.", "The d shell of Lu is wide enough to take in part of the neighbours' states, so its weight in the filled states can be too high.", "r²SCAN puts Lu's filled 4f levels too high, so their centre is too shallow, and their share of the highest filled states can be too high.", "These states are calculated without spin–orbit coupling, which would split Lu 4f.", "The remaining notes are on the crystal's structure and ground state.", "The gap in r²SCAN is typically 20 to 30% too narrow, by our tests."], "caution": "Some of these results are doubtful; see the notes after them.", "structure": {"cell": {"a": 14.686, "b": 6.734, "c": 10.281, "beta": 121.82}, "sites": [["Lu", "8f", 0.0361, 0.2416, 0.4676], ["Lu", "8f", 0.137, 0.1271, 0.8389], ["Ge", "8f", 0.1857, 0.4035, 0.3081], ["O", "8f", 0.0166, 0.0987, 0.8973], ["O", "8f", 0.0834, 0.4889, 0.1299], ["O", "8f", 0.118, 0.2001, 0.3286], ["O", "8f", 0.1946, 0.1577, 0.6775], ["O", "8f", 0.2054, 0.4227, 0.9459]], "relaxed_in": "r²SCAN", "starting_structure": "a calculated one from the Materials Project"}, "values": {"filled_shells": {"Lu 5d": {"electrons_per_atom": 1.1, "centre_eV": -2.59, "lower_mark_eV": -4.7, "upper_mark_eV": -0.9}, "Lu 4f": {"electrons_per_atom": 14.0, "centre_eV": -1.64, "lower_mark_eV": -2.1, "upper_mark_eV": -1.1}, "Ge 4s": {"electrons_per_atom": 0.5, "centre_eV": -6.83, "lower_mark_eV": -7.1, "upper_mark_eV": -5.5}, "Ge 4p": {"electrons_per_atom": 1.0, "centre_eV": -4.03, "lower_mark_eV": -4.6, "upper_mark_eV": -2.2}, "O 2p": {"electrons_per_atom": 5.0, "centre_eV": -2.17, "lower_mark_eV": -4.7, "upper_mark_eV": -0.5}}, "shares_within_0.3_eV_of_the_valence_band_top_percent": {"O 2p": 74, "Lu 4f": 20, "Lu 5d": 4, "the rest": 2}, "shares_within_0.3_eV_of_the_conduction_band_bottom_percent": {"Ge 4s": 11, "O 2p": 9, "Lu 5d": 4, "Ge 4p": 1, "the rest": 76}, "shares_of_the_highest_filled_state_percent": {"O 2p": 75, "Lu 4f": 18, "Lu 5d": 5, "the rest": 2}, "shares_of_the_lowest_empty_state_percent": {"Ge 4s": 11, "O 2p": 6, "Lu 5d": 4, "the rest": 79}}, "ground_state": {"method": "r²SCAN", "program": "our DFT code", "energy_above_hull_meV_per_atom": 19, "magnetic_order": "none"}, "notes_on_the_results": {"notes": ["The rest of the states lies in shells that aren't named, such as most elements' outer s, or in no orbital, as between the atoms. At the conduction-band bottom it is so large that the named shells are a poor description. Most metals' empty p shells aren't projected on, so their neighbours' counts and shares take in part of that weight.", "The remaining notes are on the crystal's structure and ground state.", "Another structure of this formula, one from the Materials Project in space group P2_1/c, lies 6 meV per atom below the crystal."]}, "run_times": {"this_property": ["Our DFT code, r²SCAN single point with density of states (32 atoms, 5×5×5 k-mesh, 10×10×10 k-mesh for the density of states): 3.7 min on 16 vCPUs (AMD EPYC)."]}}